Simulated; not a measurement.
{"formula": "TlBa2SbO6", "space_group": "Fm-3m", "property": "Mössbauer parameters", "of": {"nucleus": "121Sb"}, "method": {"name": "r²SCAN", "program": "dft", "known_error": "In our tests its isomer shifts missed 16 measured ones by 0.5 mm/s on average, and its quadrupole couplings missed 83 measured ones of various elements, three of them Sb's, by 10% in the median."}, "notes": ["The parameters are for atoms at rest. Velocities are for the γ ray of 37.13 keV.", "The isomer shift is against InSb, from the density at the nucleus by a straight line that is fitted to the measured shifts of 16 sites. In our tests that line put InSb itself at +0.47 mm/s, and not at zero. How well it ranks similar crystals hasn't been tested.", "The values leave out spin–orbit coupling."], "caution": "The crystal's structure or ground state is in some doubt; see the notes after the results.", "values": {"sites": {"Sb": {"isomer_shift_mm_per_s": 8.04, "quadrupole_coupling_mm_per_s": 0}}}, "structure": {"cell": {"a": 8.42}, "sites": [["Tl", "4a", 0, 0, 0], ["Ba", "8c", 0.25, 0.25, 0.25], ["Sb", "4b", 0.5, 0.5, 0.5], ["O", "24e", 0.2642, 0, 0]], "relaxed_in": "r²SCAN", "starting_structure": "a calculated one from the Open Quantum Materials Database"}, "ground_state": {"method": "r²SCAN", "program": "dft", "energy_above_hull_meV_per_atom": 5, "magnetic_order": "none"}, "notes_on_the_results": {"notes": ["By Löwdin's projections, Sb's valence shell holds 0.94 s and 1.79 p electrons. These counts move charge from anions to cations, so they compare only between sites with like neighbours, and to about 0.03 electron. In a few test crystals an s electron was worth about −19 mm/s of shift, and a p electron +1.", "The remaining notes are on the crystal's structure and ground state.", "The crystal lies 5 meV per atom above another structure of this formula, one built by analogy with a form of Ba₂LaSbO₆, in space group R-3.", "In r²SCAN, a gap as narrow as this crystal's is often half the real one, or less."]}, "run_times": {"this_property": ["r²SCAN single point with electric field gradients (10 atoms, 7×7×7 k-mesh): 6 s on 4 vCPUs (AMD EPYC).", "r²SCAN single point (10 atoms, 7×7×7 k-mesh): 6 s on 4 vCPUs (AMD EPYC).", "Together these used 48 vCPU-seconds."]}}